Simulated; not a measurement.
{"formula": "La3Ni3Si7", "space_group": "Amm2", "property": "surface energy and work function", "of": {"face": "(1 0 0)", "terminations": ["LaNi2Si4, with La2NiSi3 at 2.11 Å beneath it as cut", "La2NiSi3, with LaNi2Si4 at 2.11 Å beneath it as cut"]}, "method": {"name": "r²SCAN on a slab", "program": "dft", "known_error": "In our r²SCAN tests, work functions were 0.2 eV too low on average and up to 0.7 (37 faces of 16 crystals), and five elements' mean surface energies within 21% of measurement; compounds' are untested."}, "notes": ["The slab has no spin, so any moment that Ni would take up at the face is left out.", "The surface stress is rough: in our test on one face of a metal, it went from 0.8 to 1.9 N/m with the mesh and the thickness.", "The cut breaks 22.2 La–Si (3.11 to 3.24 Å), 11.1 La–Ni (3.21 to 3.27 Å), 5.6 Ni–Si (2.34 to 2.38 Å) and 1.9 Si–Si (2.56 Å) bonds per nm², for the two new faces together.", "The slab's two sides differ, so its energy and stress are their means, and any pair of numbers is in the order of the terminations.", "The slab is bare and stoichiometric. A learned potential (PET-OMat) chose its cut and starting positions, from which r²SCAN relaxed it, with its middle held. A reconstruction may have been missed, and no other thickness was tried."], "values": {"mean_surface_energy_J_per_m2": 1.36, "work_function_eV": [4.38, 3.31], "mean_tensile_surface_stress_averaged_over_directions_N_per_m": 1.5, "outer_atoms_move_out_from_slab_middle_A": [{"La": -0.07, "Ni": -0.17, "Si": {"least": -0.12, "greatest": 0.14}}, {"La": -0.01, "Ni": -0.19, "Si": {"least": -0.11, "greatest": 0.0}}]}, "structure": {"cell": {"a": 4.221, "b": 4.129, "c": 26.175}, "sites": [["La", "2a", 0, 0, 0], ["La", "2a", 0, 0, 0.3672], ["La", "2b", 0.5, 0, 0.682], ["Ni", "2a", 0, 0, 0.1321], ["Ni", "2b", 0.5, 0, 0.548], ["Ni", "2b", 0.5, 0, 0.8135], ["Si", "2a", 0, 0, 0.2192], ["Si", "2a", 0, 0, 0.5899], ["Si", "2a", 0, 0, 0.7753], ["Si", "2b", 0.5, 0, 0.0902], ["Si", "2b", 0.5, 0, 0.2748], ["Si", "2b", 0.5, 0, 0.4581], ["Si", "2b", 0.5, 0, 0.9059]], "relaxed_in": "r²SCAN", "starting_structure": "a calculated one from the Materials Project", "slab": {"atoms": 39, "thickness_A": 12.7, "surface_cell": {"a": 4.13, "b": 13.25, "gamma": 99.0}}}, "ground_state": {"method": "r²SCAN", "program": "dft", "energy_above_hull_meV_per_atom": 0, "magnetic_order": "none"}, "run_times": {"this_property": ["The learned potential PET-OMat, first guess at the structure, which DFT may not use (13 atoms): 8 s on 4 vCPUs (AMD EPYC).", "The learned potential PET-OMat, screening and relaxations of candidate slabs, 4 runs (at most 112 atoms): from 26 s (1 face) to 3.5 min (16 faces) on 16 vCPUs, summing to 5.7 min.", "r²SCAN relaxation in a fixed cell, 5 runs (cell with vacuum): from 19 s (13 atoms, 81 k-points, 4 steps) to 2.6 min (78 atoms, 15 k-points, 6 steps) on 16 vCPUs (Intel Xeon), summing to 5.7 min.", "r²SCAN single point, 8 runs: from 20 s (13 atoms, 910 k-points) to 3.2 min (78 atoms, 35 k-points, cell with vacuum) on 16 vCPUs, summing to 11 min.", "r²SCAN single point, 2 runs: 4.2 min (13 atoms, 1,120 k-points) and 5.2 min (26 atoms, 560 k-points) on 4 vCPUs (Intel Xeon).", "Together these used 6.6 vCPU-hours.", "These runs were for 5 cuts of its faces together."]}}